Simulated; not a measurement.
{"formula": "Sc2Pd4Al3", "space_group": "Cmce", "property": "electric field gradients and quadrupole couplings", "method": {"name": "r²SCAN", "program": "our DFT code", "known_error": "In our tests on 74 crystals, 83 quadrupole couplings of various elements lay typically 10% from the measured ones, and within 25% four times in five, though small ones can be far off."}, "notes": ["The gradients are for atoms at rest. Vzz is the tensor's principal value of largest size. A coupling is the size of eQVzz/h, for the isotope's tabulated quadrupole moment Q (Stone, IAEA, INDC(NDS)-0833, 2021). A site's number counts its element's sites in the structure's order."], "caution": "Some of these results are doubtful; see the notes after them.", "structure": {"cell": {"a": 5.419, "b": 14.694, "c": 7.484}, "sites": [["Sc", "8f", 0, 0.1049, 0.4123], ["Pd", "8e", 0.25, 0.4385, 0.25], ["Pd", "8f", 0, 0.1806, 0.0217], ["Al", "4a", 0, 0, 0], ["Al", "8e", 0.25, 0.2675, 0.25]], "relaxed_in": "r²SCAN", "starting_structure": "a calculated one from the Alexandria database"}, "values": {"sites": {"Sc": {"Vzz_1e21_V_per_m2": 1.57, "asymmetry": 0.6, "isotope": "45Sc", "quadrupole_coupling_size_MHz": 8.33, "highest_NQR_line_MHz": 1.72}, "Pd1": {"Vzz_1e21_V_per_m2": -6.56, "asymmetry": 0.39, "isotope": "105Pd", "quadrupole_coupling_size_MHz": 105, "highest_NQR_line_MHz": 30.5}, "Pd2": {"Vzz_1e21_V_per_m2": -4.8, "asymmetry": 0.64, "isotope": "105Pd", "quadrupole_coupling_size_MHz": 76.6, "highest_NQR_line_MHz": 21.5}, "Al1": {"Vzz_1e21_V_per_m2": -1.96, "asymmetry": 0.91, "Vzz_axis": "at 34° to its shortest bond (to Pd)", "isotope": "27Al", "quadrupole_coupling_size_MHz": 6.96, "highest_NQR_line_MHz": 1.87}, "Al2": {"Vzz_1e21_V_per_m2": 1.17, "asymmetry": 0.77, "Vzz_axis": "towards a neighbouring Al", "isotope": "27Al", "quadrupole_coupling_size_MHz": 4.15, "highest_NQR_line_MHz": 1.14}}}, "ground_state": {"method": "r²SCAN", "program": "our DFT code", "energy_above_hull_meV_per_atom": 35, "magnetic_order": "none"}, "notes_on_the_results": {"notes": ["By Löwdin's projections, Al1's p orbital along the axis of Vzz holds 0.84 electrons, and the two across it 0.86 each on average; Al2's p orbital along the axis of Vzz holds 0.72 electrons, and the two across it 0.86 each on average. These counts move charge from anions to cations, so they compare only between sites with like neighbours, and to about 0.03 electron. In our tests an imbalance of under 0.2 electron followed the gradient poorly.", "The gradient at Pd1 and Pd2 is what is left of large parts that cancel. In our repeats of gradients over 0.3 × 10²¹ V/m² that passed our other checks, our DFT code's and VASP's sizes differed by over a quarter at 3 of 36 sites of Pd and 12 of 55 of Pt.", "At Sc, Pd1 and Pd2, a coarser mesh of k-points may change the gradient by up to a quarter, or by 0.04 × 10²¹ V/m² where it is small.", "Where the asymmetry is near 1, Vzz's sign and axis say little."]}, "run_times": {"this_property": ["Our DFT code, r²SCAN single point with electric field gradients, 2 runs (18 atoms): 15 s (320 k-points) and 23 s (648 k-points) on 16 vCPUs (AMD EPYC).", "Our DFT code, r²SCAN single point (18 atoms, 320 k-points): 22 s on 16 vCPUs (AMD EPYC).", "Together these used 16 vCPU-minutes."]}}